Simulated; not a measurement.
{"property": "charge levels of a point defect", "host": "zinc-blende CdTe", "formula": "CdTe", "space_group": "F-43m", "defect": "a vacancy of Cd", "symbol": "v_Cd", "method": "The defects' values and the gaps are calculated by DFT, and not measured. The main ones are the hybrid HSE06's, with r²SCAN's beside them where those were obtained. The program is the DFT code, a plane-wave PAW code, at 420 eV, with one mean-value k-point in each supercell. In every functional the cell is held at r²SCAN's lattice, and the host's sites and the distances between them are r²SCAN's. At each charge r²SCAN relaxed many starts in the small cell (sites, bonds made or broken, spins and random moves), and the best of those in the main cell. HSE06 then relaxed the best few at the charges that might be stable, with further starts where a carrier might settle on one atom. Charged cells have Kumagai and Oba's correction (Phys. Rev. B 89, 195205), by our own code, with the static permittivity. Band edges are the perfect crystal's in the same functional, a hybrid's from a coarse mesh plus r²SCAN's change to a fine one, and they aren't shifted to the measured gap. As a check of the size, r²SCAN's lowest structures were relaxed again in the large cell. There is no spin–orbit coupling, dispersion term or vibrational energy. Each run's spin is collinear and fixed. Open shells with no net spin were tried only on dangling bonds in a covalent crystal, or where some moments had turned over by themselves. Holes on separate anions were mostly tried only with parallel spins, so their net spin is undecided.", "known_error": "Against 60 measured levels of pairs, most of them in Si and none a deep one in an oxide, this method's HSE06 missed by 0.09 eV on average and by at most 0.42, so close levels or spins may be in the wrong order, and 14 of the 60 came out metastable or at or beyond a band's edge. Against 18 measured binding energies HSE06 missed by 0.21 eV on average and by at most 0.74, nearly always binding too strongly. Other functionals' values weren't checked against measurements. Levels in wide-gap oxides and nitrides are probably less sure, since they move with the share of exact exchange. The large cell moved about 95% of r²SCAN's levels and bindings by 0.09 eV or less, though it tends to move a layered host's further. Searching 61 defects again, with three times the random moves, found a lower state in HSE06 for 5 of them, by 0.2 to 0.5 eV, and at 7 of 183 stable charges.", "definitions": "Each charge has the lowest sites, shape and spin that were found for it, so a level may join states on unlike sites. Levels are thermodynamic. Stable charges, structures and unlabelled values are HSE06's. A level at or just beyond an edge is of a localised state, and may lie inside the real gap, above all where HSE06's is too narrow. Another functional's values are for the same charges, from its own valence band, and may lie outside its own gap. They're left out where no such state was obtained in it, or its lowest isn't counted. A state isn't counted if a carrier has over 30% of its weight spread on the far half of the atoms, so shallow, hydrogen-like levels are missing, and such a donor or acceptor shows as charged across the gap. Nor is one in which the host breaks down at an extreme charge, by joining its anions with more holes than the parts bring or by further atoms leaving their sites, though most that have a milder charge's shape do count, as do most pairs with v_O at +2. Such states weren't searched in full. A state's energy is its cell's less the perfect cell's, with its electrons exchanged at the valence band's top and no reservoir for its atoms. Its nearest atoms are in Å from its middle. An atom's moment is the spin in its share of the cell, which can be a neighbour's dangling bond's. A small v is a vacancy.", "notes_with_values_in_HSE06_unless_they_name_another_method": ["Some of these results are doubtful; see the notes after them."], "band_gap_eV": {"HSE06": 1.51, "r2SCAN": 1.17}, "stable_charges_in_HSE06": [0, -2], "charge_transition_levels": [{"transition": "(0/-2)", "above_valence_band_eV": {"HSE06": 0.54, "r2SCAN": 0.23, "r2SCAN_in_the_large_cell": 0.22}, "below_conduction_band_in_HSE06_eV": 0.97}], "levels_of_metastable_charges_between": [{"transition": "(0/-1)", "above_valence_band_eV": {"HSE06": 0.65, "r2SCAN": 0.14, "r2SCAN_in_the_large_cell": 0.12}, "below_conduction_band_in_HSE06_eV": 0.87}, {"transition": "(-1/-2)", "above_valence_band_eV": {"HSE06": 0.44, "r2SCAN": 0.32, "r2SCAN_in_the_large_cell": 0.32}, "below_conduction_band_in_HSE06_eV": 1.07}], "states": [{"method": "HSE06", "charge": 1, "stable_for_fermi_levels_eV": null, "net_spin_μB": 1, "structure": "A 4-fold site of Cd is empty. Of the host's other atoms, these have drawn together: Te–Te from 4.64 to 2.78 Å. Of the host's other atoms, these have drawn apart: Cd–Te from 2.84 to 4.33 Å and Cd–Te from 2.84 to 4.30 Å. Its largest moments, in μB, are 0.26 on Te and 0.25 on Te.", "energy_eV": {"HSE06": 8261.18}, "of_which_Kumagai_Oba_correction_eV": 0.019}, {"method": "HSE06", "charge": 0, "stable_for_fermi_levels_eV": [0.0, 0.54], "net_spin_μB": 0, "structure": "A 4-fold site of Cd is empty. Of the host's other atoms, these have drawn together: Te–Te from 4.64 to 2.78 Å. Of the host's other atoms, these have drawn apart: Cd–Te from 2.84 to 4.29 Å and Cd–Te from 2.84 to 4.29 Å.", "energy_eV": {"HSE06": 8261.148}, "of_which_Kumagai_Oba_correction_eV": 0, "nearest_atoms": ["Te -0.98 -1.72 0.98", "Te 0.98 -1.72 -0.98", "Te -1.49 1.51 -1.49", "Te 1.50 1.51 1.50", "Cd -3.61 0.43 3.61", "Cd 3.61 0.43 -3.61"], "next_state_found": {"method": "HSE06", "higher_by_eV": {"HSE06": 0.47}, "net_spin_μB": 2, "structure": "A 4-fold site of Cd is empty. Its largest moments, in μB, are 0.37 on Te, 0.37 on Te and 0.37 on Te."}}, {"method": "HSE06", "charge": -1, "stable_for_fermi_levels_eV": null, "net_spin_μB": 1, "structure": "A 4-fold site of Cd is empty. Its largest moments, in μB, are 0.60 on Te.", "energy_eV": {"HSE06": 8261.795}, "of_which_Kumagai_Oba_correction_eV": 0.156}, {"method": "HSE06", "charge": -2, "stable_for_fermi_levels_eV": [0.54, 1.51], "net_spin_μB": 0, "structure": "A 4-fold site of Cd is empty.", "energy_eV": {"HSE06": 8262.234}, "of_which_Kumagai_Oba_correction_eV": 0.488, "nearest_atoms": ["Te -1.48 1.48 -1.48", "Te 1.48 -1.48 -1.48", "Te 1.48 1.49 1.48", "Te -1.48 -1.48 1.48"]}], "search": {"charges_tried": [-4, -3, -2, -1, 0, 1, 2], "r2SCAN_relaxations_in_the_small_cell": 371, "r2SCAN_relaxations_in_the_main_cell": 31, "HSE06_relaxations": 15}, "host_crystal": {"lattice": "relaxed in r²SCAN", "primitive_cell_Å": ["3.2787 -3.2787 0.0000", "-3.2787 0.0000 -3.2787", "3.2787 3.2787 0.0000"], "atoms_Å": ["Cd 0.0000 0.0000 0.0000", "Te 1.6394 -1.6394 -1.6393"], "static_permittivity_in_r2SCAN_xx_yy_zz": [10.7, 10.7, 10.7], "supercells": {"small": {"atoms": 64, "nearest_image_Å": 13.1}, "main": {"atoms": 216, "nearest_image_Å": 19.7, "matrix": [[-3, -6, -3], [-3, 0, 3], [-3, 0, -3]], "k_point": [0.23, -0.23, -0.25]}, "large": {"atoms": 304, "nearest_image_Å": 24.1}}}, "notes_on_the_results": {"notes_with_values_in_HSE06_unless_they_name_another_method": ["v_Cd(+2) has a state in which atoms of the host have joined or left their sites to take the further holes, which isn't counted. It would lie under the less positive charges for a Fermi level below 0.26 eV."]}, "run_times": ["search of many r²SCAN relaxations, four at a time, in the small cell, 7 runs (63 atoms): 1,225 to 5,350 s each on 16 vCPUs (AMD EPYC).", "r²SCAN relaxation, in the main cell, 32 runs: 7 to 32 s each on one H100.", "HSE06 band edges, in the primitive cell (2 atoms): 16 s on 32 vCPUs (AMD EPYC).", "r²SCAN band edges, in the primitive cell, 2 runs (2 atoms): 8 to 29 s each on 32 vCPUs (AMD EPYC).", "HSE06 relaxation, in the main cell, 16 runs: 29 to 135 s each on one H100.", "r²SCAN relaxation, in the large cell, 5 runs: 12 to 47 s each on one H100."]}